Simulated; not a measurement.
{"formula": "Rh4Ge3Sb", "space_group": "Pm", "property": "Bader charges", "method": {"name": "r²SCAN, with Bader's analysis of the density", "program": "our DFT code", "known_error": "In our tests on over 100 crystals, our DFT code's and VASP's mean charges of an element differed by 0.01 e in the median, and by about 0.3 e at most, in perchlorates, where our DFT code's match a calculation with all the electrons."}, "notes": ["Sites are numbered by element in the order of the structure's list, and are given only where an element's atoms differ by 0.05 e or more.", "A Bader charge is not an oxidation state: in a salt it's usually smaller, and in an alloy it also counts how the atoms share the space.", "Our own script averages the atoms' charges, and gives any maximum of the density on a bond between two like atoms of a non-metal or metalloid to those atoms.", "Electrons between the atoms, as in an electride, count as an atom's unless the density has a maximum there.", "The values leave out spin–orbit coupling."], "structure": {"cell": {"a": 5.671, "b": 3.524, "c": 6.433, "beta": 90.13}, "sites": [["Rh", "1a", 0, 0, 0], ["Rh", "1a", 0.4876, 0, 0.891], ["Rh", "1b", -0.0043, 0.5, 0.421], ["Rh", "1b", 0.4903, 0.5, 0.5028], ["Ge", "1a", 0.2875, 0, 0.2891], ["Ge", "1a", 0.8011, 0, 0.6318], ["Ge", "1b", 0.1829, 0.5, 0.7778], ["Sb", "1b", 0.68, 0.5, 0.1292]], "relaxed_in": "r²SCAN", "starting_structure": "a calculated one from the Open Quantum Materials Database"}, "values": {"mean_charges_e": {"Rh": -0.44, "Ge": 0.4, "Sb": 0.56}, "charges_of_unlike_sites_e": {"Rh1": -0.47, "Rh2": -0.44, "Rh3": -0.46, "Rh4": -0.4}, "mean_basin_volumes_Å3": {"Rh": 16.9, "Ge": 14.3, "Sb": 17.9}}, "ground_state": {"method": "r²SCAN", "program": "our DFT code", "energy_above_hull_meV_per_atom": 22, "magnetic_order": "none"}, "notes_on_the_results": {"notes": ["The remaining notes are on the crystal's structure and ground state.", "The crystal lies 22 meV per atom above another structure of this formula, one from our own calculations in space group Pmc2_1."]}, "run_times": {"this_property": ["Our DFT code, r²SCAN single point with Bader charges (8 atoms, 672 k-points): 22 s on 16 vCPUs (AMD EPYC)."]}}